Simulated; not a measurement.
{"formula": "KPbBiCl6", "space_group": "P-31c", "property": "Bader charges", "method": {"name": "r²SCAN+rVV10, with Bader's analysis of the density", "program": "our DFT code", "known_error": "In our tests on over 100 crystals, our DFT code's and VASP's mean charges of an element differed by 0.01 e in the median, and by about 0.3 e at most, in perchlorates, where our DFT code's match a calculation with all the electrons."}, "notes": ["A Bader charge is not an oxidation state: in a salt it's usually smaller, and in an alloy it also counts how the atoms share the space.", "Our own script averages the atoms' charges, and gives any maximum of the density on a bond between two like atoms of a non-metal or metalloid to those atoms.", "The values leave out spin–orbit coupling.", "The remaining notes are on the crystal's structure and ground state.", "Without spin–orbit coupling, the gap in r²SCAN+rVV10 of a compound of Pb, Bi or Po can be far wider than the real one, as it is in PbTe and Bi₂Te₃.", "With spin–orbit coupling a gap in r²SCAN+rVV10 is usually too narrow, so it needn't be nearer the real one than the gap without."], "values": {"mean_charges_e": {"K": 0.87, "Pb": 1.35, "Bi": 1.77, "Cl": -0.66}, "mean_basin_volumes_Å3": {"K": 21.8, "Pb": 24.5, "Bi": 20.3, "Cl": 36.3}}, "structure": {"cell": {"a": 7.292, "c": 12.729}, "sites": [["K", "2b", 0, 0, 0], ["Pb", "2c", "1/3", "2/3", 0.25], ["Bi", "2d", "2/3", "1/3", 0.25], ["Cl", "12i", 0.0181, 0.3712, 0.6273]], "relaxed_in": "r²SCAN+rVV10", "starting_structure": "a calculated one from the Alexandria database"}, "ground_state": {"method": "r²SCAN+rVV10", "program": "our DFT code", "energy_above_hull_meV_per_atom": 50, "magnetic_order": "none"}, "notes_on_the_results": {"notes": ["The basins leave out 3% of the cell, where the density is under 0.001 electrons per bohr³."]}, "run_times": {"this_property": ["Our DFT code, r²SCAN+rVV10 single point with Bader charges (18 atoms, 75 k-points): 10 s on 16 vCPUs (AMD EPYC)."]}}